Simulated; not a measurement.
{"formula": "La2FeSi3", "space_group": "Fmmm", "property": "relaxed structure and formation energy", "method": {"name": "r²SCAN", "program": "dft", "known_error": "On magnetic metals in our tests, it missed measured formation enthalpies by 0.08 eV per atom and volumes by 2% on average. Its competing phases and elements may have used any of our builds. Put on one zero, their energies agreed within 0.13 meV per atom in nine of ten, but about one magnetic run in fifty ended in another state."}, "notes": ["A learned potential took the relaxation's first steps, and DFT finished it. No distortion of lower symmetry was looked for, except any that an order of spins or orbitals brings, so the crystal may be unstable against one.", "The hull is built from a list of measured and predicted phases of these elements, in the same method. Most of those were relaxed by a learned potential and then loosely by DFT, which in a few left the potential's cell as it was.", "In our tests the cohesive energies of 22 transition metals missed by 0.4 eV per atom on average, and a compound carries its elements' errors in proportion.", "The states at the Fermi level are averaged over about 0.1 eV.", "A label such as La1 counts that element's sites, in the structure's order.", "The formation energy is relative to double hcp La, ferromagnetic bcc Fe and diamond Si.", "r²SCAN puts the magnetic metals Cr, Fe and Co too low in energy beside many of their compounds, so one that has been made can seem unstable, most of all where that element is among its competing phases. In our tests, the formation energies of CoSb, Co₂P, Zr₂Co, HfCo₂, FeGe, FeSi and Cr₃Si lay about 0.1 to 0.2 eV per atom above measured ones, but those of Pt's alloys with Cr or Fe (CrPt₃, FePt, FePt₃ and Fe₃Pt) lay about as far below.", "r²SCAN can give a metal moments that are too large, or that the real one lacks, and can choose the wrong order."], "structure": {"cell": {"a": 8.293, "b": 8.805, "c": 14.304}, "sites": [["La", "8f", 0.25, 0.25, 0.25], ["La", "8h", 0, 0.2466, 0], ["Fe", "8i", 0, 0, 0.3349], ["Si", "8i", 0, 0, 0.1705], ["Si", "16n", 0.2439, 0, 0.4151]], "relaxed_in": "r²SCAN", "before_relaxation": {"source": "a guess, made by putting other elements into a known structure and scaling its cell", "space_group": "Fmmm", "cell": {"a": 8.157, "b": 8.799, "c": 14.122}, "sites": [["La", "8f", 0.25, 0.25, 0.25], ["La", "8h", 0, 0.2464, 0], ["Fe", "8i", 0, 0, 0.3329], ["Si", "8i", 0, 0, 0.1702], ["Si", "16n", 0.2434, 0, 0.4148]]}}, "values": {"formation_energy_eV_per_atom": -0.664, "energy_above_hull_meV_per_atom": 5, "cohesive_energy_eV_per_atom": 5.09, "band_gap_eV": 0.0, "states_at_fermi_level_per_eV_per_atom": 0.3, "unenhanced_sommerfeld_coefficient_mJ_per_K2_per_mol_of_atoms": 0.71, "density_g_per_cm3": 5.32, "volume_Å3_per_atom": 21.76, "magnetic_order": "antiferromagnetic", "kind_of_order_is_decided_in_this_method": true, "net_moment_μB_per_formula_unit": 0.0, "dimensions_of_bonding": 3, "is_polar": false, "nearest_neighbours_Å": {"Fe–Si": 2.33, "La–Si": 3.23}, "neighbours": {"La1": "8 Si at 3.23 Å and 4 Fe at 3.26 Å", "La2": "10 Si (4 at 3.25 and 6 at 3.27 Å) and 2 Fe at 3.25 Å", "Fe": "3 Si (2 at 2.33 and 1 at 2.35 Å) and 6 La (2 at 3.25 and 4 at 3.26 Å)", "Si1": "1 Fe at 2.35 Å, 2 Si at 2.45 Å and 6 La (4 at 3.23 and 2 at 3.27 Å)", "Si2": "1 Fe at 2.33 Å, 2 Si at 2.43 and 2.45 Å and 6 La (2 at 3.23, 2 at 3.25 and 2 at 3.27 Å)"}, "lowest_mixture_of_other_formulas": [{"formula": "La3Si4", "space_group": "Immm", "share_of_atoms": 0.518, "formation_energy_eV_per_atom": -0.783, "structure_is_from": "Alexandria"}, {"formula": "LaFe3Si2", "space_group": "P6_3/mmc", "share_of_atoms": 0.333, "formation_energy_eV_per_atom": -0.456, "structure_is_from": "Alexandria"}, {"formula": "La3Si5", "space_group": "P-62c", "share_of_atoms": 0.148, "formation_energy_eV_per_atom": -0.753, "structure_is_by_analogy": true}], "energy_above_that_mixture_meV_per_atom": 5}, "notes_on_the_results": {"notes": ["Another structure of this formula, one from the Materials Project in space group P-6m2, lies 116 meV per atom above the crystal."]}, "run_times": {"relaxation_and_ground_state": ["The learned potential PET-OMat, first guess at the structure, which DFT may not use (12 atoms): 13 s on 4 vCPUs (AMD EPYC).", "r²SCAN single point, 2 runs (12 atoms): 17 s (36 k-points, spin-polarised) and 23 s (192 k-points, light settings) on 4 vCPUs (AMD EPYC).", "r²SCAN single point, 21 runs (spin-polarised): from 8 s (24 atoms, 96 k-points, light settings) to 43 s (24 atoms, 128 k-points, light settings) on 16 vCPUs (AMD EPYC), summing to 5.8 min.", "r²SCAN relaxation, 2 runs (spin-polarised): 23 s (12 atoms, 189 k-points, 6 steps) and 30 s (24 atoms, 72 k-points, 5 steps) on 16 vCPUs (AMD EPYC).", "r²SCAN single point with band energies (24 atoms, 180 k-points, bands at 92 k-points, spin-polarised): 83 s on 16 vCPUs (AMD EPYC).", "Together these used 2.2 vCPU-hours."]}}